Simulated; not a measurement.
{"formula": "SrNi2Ir3", "space_group": "P6/mmm", "property": "Mössbauer parameters", "of": {"nucleus": "193Ir"}, "method": {"name": "r²SCAN", "program": "dft", "known_error": "These runs use's own PAW data, which differ from the ground state's."}, "notes": ["Spin–orbit coupling is left out, which can move the gradients at and beside Ir. In our tests it moved some heavy elements' by next to nothing, and Bi's in Bi₂Se₃ by over half."], "structure": {"cell": {"a": 5.278, "c": 4.028}, "sites": [["Sr", "1a", 0, 0, 0], ["Ni", "2c", "1/3", "2/3", 0], ["Ir", "3g", 0.5, 0, 0.5]], "relaxed_in": "r²SCAN", "starting_structure": "a calculated one from the Open Quantum Materials Database"}, "values": {"sites": {"Ir": {"isomer_shift_mm_per_s": 1.47, "quadrupole_splitting_mm_per_s": -2.84, "Vzz_1e21_V_per_m2": -18.4, "asymmetry": 0.13, "Vzz_axis": "at right angles to c"}}}, "ground_state": {"method": "r²SCAN", "program": "dft", "energy_above_hull_meV_per_atom": 33, "magnetic_order": "none"}, "notes_on_the_results": {"notes": ["The parameters are for atoms at rest. Velocities are for the γ ray of 73 keV. The splitting has the sign of eQVzz, for the ground level's tabulated quadrupole moment Q of +751 mb (Stone, IAEA, INDC(NDS)-0833, 2021).", "By Löwdin's projections in the DFT code, Ir's d orbitals hold 7.97 electrons, and dxy + dx²−y² − (dxz + dyz)/2 − dz² is +0.27, with z along the axis of Vzz. These counts move charge from anions to cations, so they compare only between sites with like neighbours, and to about 0.03 electron. A positive imbalance makes Vzz more positive, but uneven p orbitals, which aren't counted, often outweigh it.", "The isomer shift is against Ir metal, from the density at the nucleus by a straight line that is fitted to the measured shifts of 7 sites. So few sites make the known error itself unsure, and five of them are complex ions, which we calculated in salts of our own choice."]}, "run_times": {"this_property": ["r²SCAN single point with electric field gradients (6 atoms, 5,120 k-points): 70 s on 4 vCPUs (Intel Xeon).", "r²SCAN single point with electric field gradients on a coarser k-mesh as a check (6 atoms, 2,304 k-points): 19 s on 4 vCPUs (Intel Xeon).", "r²SCAN single point (6 atoms, 1,200 k-points): 19 s on 4 vCPUs (AMD EPYC).", "Together these used 7.2 vCPU-minutes."]}}